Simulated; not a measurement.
{"formula": "RhPdGe", "space_group": "F-43m", "property": "Bader charges", "method": {"name": "r²SCAN, with Bader's analysis of the density", "program": "our DFT code", "known_error": "In our tests on over 100 crystals, our DFT code's and VASP's mean charges of an element differed by 0.01 e in the median, and by about 0.3 e at most, in perchlorates, where our DFT code's match a calculation with all the electrons."}, "notes": ["A Bader charge is not an oxidation state: in a salt it's usually smaller, and in an alloy it also counts how the atoms share the space.", "Our own script averages the atoms' charges, and gives any maximum of the density on a bond between two like atoms of a non-metal or metalloid to those atoms.", "Electrons between the atoms, as in an electride, count as an atom's unless the density has a maximum there."], "caution": "The crystal's structure or ground state is in some doubt; see the notes after the results.", "structure": {"cell": {"a": 5.744}, "sites": [["Rh", "4a", 0, 0, 0], ["Pd", "4b", 0.5, 0.5, 0.5], ["Ge", "4c", 0.25, 0.25, 0.25]], "relaxed_in": "r²SCAN", "starting_structure": "a calculated one from the Alexandria database"}, "values": {"mean_charges_e": {"Rh": -0.26, "Pd": -0.26, "Ge": 0.52}, "mean_basin_volumes_Å3": {"Rh": 17.7, "Pd": 17.3, "Ge": 12.4}}, "ground_state": {"method": "r²SCAN", "program": "our DFT code", "energy_above_hull_meV_per_atom": 23, "magnetic_order": "none"}, "notes_on_the_results": {"notes": ["The remaining notes are on the crystal's structure and ground state.", "The crystal lies 23 meV per atom above another structure of this formula, one built by analogy with a form of MgRhGe, in space group Pnma."]}, "run_times": {"this_property": ["Our DFT code, r²SCAN single point with Bader charges (3 atoms, 16×16×16 k-mesh): 7 s on 4 vCPUs (AMD EPYC)."]}}